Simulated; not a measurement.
{"formula": "MgIr2Ga", "space_group": "P4/mmm", "property": "plasma frequency and Fermi velocity", "method": {"name": "r²SCAN", "program": "The DFT code and BoltzTraP2 26.3.1", "known_error": "In our tests on 28 metals, its plasma frequencies missed the measured ones by 13% in the median and were mostly too high, most of all in the magnets Fe and FeSn, at 1.7 and 2.6 times the measured."}, "notes": ["BoltzTraP2 interpolated the bands from 330 irreducible k-points. The sums over the Fermi surface are at 300 K, without spin–orbit coupling. The plasma frequency is Drude's, unscreened. All electrons are taken to have one mean free path λ, which isn't calculated. Correlations that make electrons heavier are left out."], "structure": {"cell": {"a": 4.291, "c": 3.053}, "sites": [["Mg", "1a", 0, 0, 0], ["Ir", "2e", 0, 0.5, 0.5], ["Ga", "1c", 0.5, 0.5, 0]], "relaxed_in": "r²SCAN", "starting_structure": "a calculated one from the Open Quantum Materials Database"}, "values": {"plasma_frequency_eV": 6.97, "rms_fermi_velocity_1e5_m_per_s": 10.4, "resistivity_times_mean_free_path_1e-16_ohm_m2": 10.9, "lowest_plasma_frequency_eV": 6.94, "highest_plasma_frequency_eV": 7.02, "resistivity_times_mean_free_path_along_best_axis_1e-16_ohm_m2": 10.6, "resistivity_times_mean_free_path_along_worst_axis_1e-16_ohm_m2": 11.0}, "ground_state": {"method": "r²SCAN", "program": "dft", "energy_above_hull_meV_per_atom": 0, "magnetic_order": "none"}, "notes_on_the_results": {"notes": ["The plasma frequency is 6.94 eV in the ab plane and 7.02 along c, with a root mean square of 6.97. On their own k-mesh, these sums have 0.24 states per eV and atom at the Fermi level.", "The resistivity times λ is 11.0 × 10⁻¹⁶ Ω m² in the ab plane and 10.6 along c, with a harmonic mean of 10.9."]}, "run_times": {"this_property": ["r²SCAN single point with band energies, 3 runs (4 atoms, 784 k-points): from 7 s (bands at 135 k-points) to 10 s (bands at 320 k-points) on 4 vCPUs (AMD EPYC), summing to 27 s.", "BoltzTraP2, band interpolation and Boltzmann transport, 2 runs (4 atoms, 4 bands): 11 s (135 irreducible k-points) and 12 s (330 irreducible k-points) on 4 vCPUs (AMD EPYC).", "Together these used 3.3 vCPU-minutes."]}}